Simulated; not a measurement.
{"formula": "Sr2Cu2ThSe5", "space_group": "C2/m", "property": "effective masses", "method": {"name": "r²SCAN+rVV10 without spin–orbit coupling or phonons, as the bare bands' conductivity masses, averaged over each edge's carriers at 300 K", "program": "The DFT code and BoltzTraP2 26.3.1", "known_error": "We have no test on the bands of thorium, whose masses depend strongly on the functional."}, "notes": ["A carrier's mass is the harmonic mean over directions.", "The distance to the next band is the least at one k-point, among the states within 0.1 eV of the edge.", "In reality an actinide's 5f bands are much changed by spin–orbit coupling and by correlation, which are left out, so the figures for any edge that is made of them are only a rough guide.", "Coordinates of k are in the reciprocal axes of the conventional cell.", "The remaining notes are on the crystal's structure and ground state.", "r²SCAN+rVV10 puts Cu's and Ag's filled d levels too high, so such a compound's gap is typically 0.6 to 1.1 eV too narrow, and can close."], "values": {"electron_mass_mₑ": 0.54, "electron_masses_by_direction_mₑ": {"at 3° from [10−1]": 0.38, "along b": 0.46, "at 18° from [101]": 1.3}, "electron_density_of_states_mass_mₑ": 0.58, "effective_density_of_conduction_states_at_300_K_per_cm3": 1.1e+19, "conduction_bottom_at": "zone-boundary point k = (1, 0, 0)", "distance_to_the_next_conduction_band_eV": 0.95, "hole_mass_mₑ": 1.2, "hole_masses_by_direction_mₑ": {"along b": 0.8, "at 7° from a": 1.2, "at 7° from the normal to the ab plane": 3.0}, "hole_density_of_states_mass_mₑ": 1.7, "effective_density_of_valence_states_at_300_K_per_cm3": 5.8e+19, "valence_top_at": "Γ", "distance_to_the_next_valence_band_eV": 0.0}, "structure": {"cell": {"a": 13.58, "b": 4.166, "c": 9.641, "beta": 115.27}, "sites": [["Sr", "4i", 0.1703, 0, 0.687], ["Cu", "4i", 0.444, 0, 0.7086], ["Th", "2a", 0, 0, 0], ["Se", "2d", 0, 0.5, 0.5], ["Se", "4i", 0.159, 0, 0.3173], ["Se", "4i", 0.3769, 0, 0.0724]], "relaxed_in": "r²SCAN+rVV10", "starting_structure": "a calculated one, made by putting other elements into a structure from the Materials Project or the Crystallography Open Database and relaxing it with the learned potential PET-OMat"}, "ground_state": {"method": "r²SCAN+rVV10", "program": "dft", "energy_above_hull_meV_per_atom": 7, "magnetic_order": "none"}, "run_times": {"this_property": ["r²SCAN+rVV10 single point with band energies, 5 runs (10 atoms, 108 k-points): from 13 s (bands at 69 k-points) to 26 s (bands at 320 k-points) on 16 vCPUs, summing to 89 s.", "r²SCAN+rVV10 single point with band energies (10 atoms, 108 k-points, bands at 9 k-points): 17 s on 4 vCPUs (Intel Xeon).", "BoltzTraP2, band interpolation and Boltzmann transport (10 atoms, 4 bands, 594 irreducible k-points): 28 s on 4 vCPUs (AMD EPYC).", "Together these used 27 vCPU-minutes."]}}